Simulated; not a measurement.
{"formula": "CsKTiS3", "space_group": "C2/c", "property": "electric field gradients and quadrupole couplings", "method": {"name": "r²SCAN+rVV10", "program": "dft", "known_error": "In our tests on 74 crystals, 83 quadrupole couplings of various elements lay typically 10% from the measured ones, and within 25% four times in five, though small ones can be far off."}, "notes": ["The gradients are for atoms at rest. Vzz is the tensor's principal value of largest size. A coupling is the size of eQVzz/h, for the isotope's tabulated quadrupole moment Q (Stone, IAEA, INDC(NDS)-0833, 2021). A site's number counts its element's sites in the structure's order.", "The remaining notes are on the crystal's structure and ground state.", "The gap in r²SCAN+rVV10 is typically 20 to 30% too narrow, by our tests."], "values": {"sites": {"Cs": {"Vzz_1e21_V_per_m2": -4.67, "asymmetry": 0.12, "isotope": "133Cs", "quadrupole_coupling_size_MHz": 0.387, "highest_NQR_line_MHz": 0.083}, "K": {"Vzz_1e21_V_per_m2": 1.34, "asymmetry": 0.16, "isotope": "39K", "quadrupole_coupling_size_MHz": 1.96, "highest_NQR_line_MHz": 0.984}, "Ti": {"Vzz_1e21_V_per_m2": -2.83, "asymmetry": 0.77, "Vzz_axis": "along b (towards a neighbouring S)", "isotope": "49Ti", "quadrupole_coupling_size_MHz": 16.9, "highest_NQR_line_MHz": 3.39}, "S1": {"Vzz_1e21_V_per_m2": 2.02, "asymmetry": 0.76, "isotope": "33S", "quadrupole_coupling_size_MHz": 3.39, "highest_NQR_line_MHz": 1.85}, "S2": {"Vzz_1e21_V_per_m2": -2.08, "asymmetry": 0.71, "isotope": "33S", "quadrupole_coupling_size_MHz": 3.49, "highest_NQR_line_MHz": 1.89}}}, "structure": {"cell": {"a": 7.304, "b": 14.487, "c": 6.673, "beta": 103.26}, "sites": [["Cs", "4e", 0, 0.2567, 0.25], ["K", "4e", 0, 0.5919, 0.25], ["Ti", "4e", 0, 0.9554, 0.25], ["S", "4e", 0, 0.8013, 0.25], ["S", "8f", 0.2096, 0.0392, 0.5012]], "relaxed_in": "r²SCAN+rVV10", "starting_structure": "a calculated one from the Alexandria database"}, "ground_state": {"method": "r²SCAN+rVV10", "program": "dft", "energy_above_hull_meV_per_atom": 32, "magnetic_order": "none"}, "run_times": {"this_property": ["r²SCAN+rVV10 single point with electric field gradients (12 atoms, 120 k-points): 12 s on 16 vCPUs (Intel Xeon)."]}}